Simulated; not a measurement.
{"formula": "AgMoSbO6", "space_group": "P-31c", "property": "spin–orbit splittings at the band edges", "method": {"name": "r²SCAN with spin–orbit coupling", "program": "dft", "known_error": "In our tests on 11 semiconductors with no atom heavier than tellurium, r²SCAN's split-off energies were typically 5% under the measured ones (in Carrier and Wei, arXiv:cond-mat/0403409), while its gaps are usually too narrow, and its spin splittings have had only one test against measurement (Sakano et al., arXiv:1205.3005)."}, "notes": ["The bands, and so the gap, were made self-consistent with spin–orbit coupling, with no atom moved.", "The crystal has an inversion, which with time reversal keeps every level twofold, so no band's spins are split.", "The remaining notes are on the crystal's structure and ground state.", "r²SCAN puts Cu's and Ag's filled d levels too high, so such a compound's gap is typically 0.8 to 1.5 eV too narrow, and can close."], "values": {"r²SCAN_gap_without_the_coupling_eV": 0.43, "r²SCAN_gap_with_the_coupling_eV": 0.41, "valence_top_at": "M", "conduction_bottom_at": "Γ", "valence_spin_splitting_meV": 0, "valence_spin_splitting_coefficient_α_eV_Å": 0, "conduction_spin_splitting_meV": 0, "conduction_spin_splitting_coefficient_α_eV_Å": 0}, "structure": {"cell": {"a": 5.264, "c": 9.94}, "sites": [["Ag", "2b", 0, 0, 0], ["Mo", "2c", "1/3", "2/3", 0.25], ["Sb", "2d", "2/3", "1/3", 0.25], ["O", "12i", 0.0086, 0.388, 0.1418]], "relaxed_in": "r²SCAN", "starting_structure": "a calculated one from the Alexandria database"}, "ground_state": {"method": "r²SCAN", "program": "dft", "energy_above_hull_meV_per_atom": 115, "magnetic_order": "none"}, "notes_on_the_results": {"notes": ["Without the coupling, neither edge is a threefold level that lies clear of the other bands, so no split-off energy is given."]}, "run_times": {"this_property": ["r²SCAN+SOC single point with band energies (18 atoms, 75 k-points, with a search for the band edges over many further k-points): 13 s on 16 vCPUs (AMD EPYC)."]}}